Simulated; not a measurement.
{"formula": "SnIr2Te6", "space_group": "C2/m", "property": "plasma frequency and Fermi velocity", "method": {"name": "r²SCAN+rVV10", "program": "The DFT code and BoltzTraP2 26.3.1", "known_error": "In our tests on 28 metals, its plasma frequencies missed the measured ones by 13% in the median and were mostly too high, most of all in the magnets Fe and FeSn, at 1.7 and 2.6 times the measured."}, "notes": ["BoltzTraP2 interpolated the bands from 1811 irreducible k-points. The sums over the Fermi surface are at 300 K, without spin–orbit coupling. The plasma frequency is Drude's, unscreened. All electrons are taken to have one mean free path λ, which isn't calculated. Correlations that make electrons heavier are left out."], "structure": {"cell": {"a": 21.077, "b": 4.078, "c": 5.719, "beta": 93.3}, "sites": [["Sn", "2a", 0, 0, 0], ["Ir", "4i", 0.3338, 0, 0.5345], ["Te", "4i", 0.1323, 0, 0.1875], ["Te", "4i", 0.2182, 0, 0.7114], ["Te", "4i", 0.4451, 0, 0.3333]], "relaxed_in": "r²SCAN+rVV10", "starting_structure": "a calculated one from the Open Quantum Materials Database"}, "values": {"plasma_frequency_eV": 2.79, "rms_fermi_velocity_1e5_m_per_s": 4.5, "resistivity_times_mean_free_path_1e-16_ohm_m2": 31.5, "lowest_plasma_frequency_eV": 2.02, "highest_plasma_frequency_eV": 3.77, "resistivity_times_mean_free_path_along_best_axis_1e-16_ohm_m2": 19.2, "resistivity_times_mean_free_path_along_worst_axis_1e-16_ohm_m2": 50.5}, "ground_state": {"method": "r²SCAN+rVV10", "program": "dft", "energy_above_hull_meV_per_atom": 106, "magnetic_order": "none"}, "notes_on_the_results": {"notes": ["The plasma frequency is 3.77 eV at 7° from [10−1], 2.23 at 22° from the normal to the ab plane and 2.02 along b, with a root mean square of 2.79. On their own k-mesh, these sums have 0.40 states per eV and atom at the Fermi level.", "The resistivity times λ is 19.2 × 10⁻¹⁶ Ω m² at 20° from a, 43.0 at 20° from the normal to the ab plane and 50.5 along b, with a harmonic mean of 31.5."]}, "run_times": {"this_property": ["r²SCAN+rVV10 single point with band energies, 8 runs (9 atoms, 200 k-points): from 15 s (bands at 95 k-points) to 28 s (bands at 905 k-points) on 16 vCPUs (AMD EPYC), summing to 3.0 min.", "BoltzTraP2, band interpolation and Boltzmann transport, 4 runs (9 atoms, 4 bands): from 3 s (95 irreducible k-points) to 14 s (1,811 irreducible k-points) on 4 vCPUs (Intel Xeon), summing to 23 s.", "Together these used 50 vCPU-minutes."]}}